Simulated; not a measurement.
{"formula": "SrPbO3", "space_group": "Pnma", "property": "the gap and the moments in a hybrid functional", "method": {"name": "a hybrid functional, starting from the crystal as relaxed in r²SCAN", "program": "dft", "settings": {"hybrid": "r2SCAN0"}, "run_in": "r²SCAN0", "as_run": ["The DFT code calculated the crystal as relaxed in r²SCAN, with no atom moved, in r²SCAN0, which has 25% exact exchange at every range, with the rest of exchange and correlation from r²SCAN."], "in_general": "Bands and any moments are made self-consistent in the hybrid from the ground state's magnetic order, with atoms held and without spin–orbit coupling. The less a crystal screens, the more exact exchange it needs. In our tests against 125 nonmagnetic solids' measured gaps, HSE06 was mostly nearer where PBE0 gave under 5 eV, which averaged 0.5 too wide. PBE0 was nearer above. Beyond 6.5 eV both fell short. The DFT code gives the levels and the moments, and our own scripts find the band edges among them."}, "notes": ["The DFT code calculated the crystal as relaxed in r²SCAN, with no atom moved, in r²SCAN0, which has 25% exact exchange at every range, with the rest of exchange and correlation from r²SCAN."], "structure": {"cell": {"a": 6.013, "b": 8.355, "c": 5.876}, "sites": [["Sr", "4c", 0.0491, 0.25, 0.4875], ["Pb", "4a", 0, 0, 0], ["O", "4c", 0.4639, 0.25, 0.597], ["O", "8d", 0.2045, 0.5511, 0.7016]], "relaxed_in": "r²SCAN", "starting_structure": "a measured one from the Crystallography Open Database"}, "values": {"band_gap_by_r²SCAN0_in_eV": 2.18}, "notes_on_the_results": {"notes": ["Band gap (r²SCAN0): 2.18 eV, direct, at Γ. r²SCAN's own gap is 1.00 eV, and direct."]}, "run_times": {"this_calculation": ["r²SCAN0 single point with band energies (20 atoms, 64 k-points, bands at 2 k-points): 44 s on 16 vCPUs (AMD EPYC)."]}}